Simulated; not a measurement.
{"formula": "Ti3NiIr2InAl2", "space_group": "Amm2", "property": "relaxed structure and formation energy", "method": {"name": "r²SCAN", "program": "dft", "known_error": "On alloys and other crystals with few anions or none in our tests, it missed measured formation enthalpies by 0.05 eV per atom and volumes by 1.5% on average. Its competing phases and elements may have used any of our builds. Put on one zero, their energies agreed within 0.13 meV per atom in nine of ten, but about one magnetic run in fifty ended in another state."}, "notes": ["A learned potential took the relaxation's first steps, and DFT finished it. No distortion of lower symmetry was looked for, except any that an order of spins or orbitals brings, so the crystal may be unstable against one.", "The values with spin–orbit coupling rest on a further run, with no atom moved. All the others leave it out.", "The hull is built from a list of measured and predicted phases of these elements, in the same method. Most of those were relaxed by a learned potential and then loosely by DFT, which in a few left the potential's cell as it was.", "In our tests the cohesive energies of 22 transition metals missed by 0.4 eV per atom on average, and a compound carries its elements' errors in proportion.", "The states at the Fermi level are averaged over about 0.1 eV.", "A label such as Ti1 counts that element's sites, in the structure's order.", "Our list of phases has no other structure of this formula, so none was compared."], "values": {"formation_energy_eV_per_atom": -0.759, "energy_above_hull_meV_per_atom": 30, "cohesive_energy_eV_per_atom": 5.49, "band_gap_eV": 0.0, "states_at_fermi_level_per_eV_per_atom": 0.19, "unenhanced_sommerfeld_coefficient_mJ_per_K2_per_mol_of_atoms": 0.45, "density_g_per_cm3": 9.11, "volume_Å3_per_atom": 15.29, "magnetic_order": "none", "formation_energy_with_spin_orbit_eV_per_atom": -0.757, "band_gap_with_spin_orbit_eV": 0.0, "states_at_fermi_level_with_spin_orbit_per_eV_per_atom": 0.2, "dimensions_of_bonding": 3, "is_polar": true, "nearest_neighbours_Å": {"Ni–Al": 2.4, "Ni–In": 2.57, "Ti–Ni": 2.59, "Ti–Ir": 2.6}, "neighbours": {"Ti1": "1 Ni at 2.59 Å, 4 Ir at 2.73 Å, 4 Al at 2.91 Å, 2 In at 2.98 Å and 2 Ti at 3.04 Å", "Ti2": "4 Ir (2 at 2.60 and 2 at 2.76 Å), 4 Al (2 at 2.86 and 2 at 2.93 Å), 1 Ni at 2.96 Å, 2 In at 2.96 Å and 2 Ti at 3.04 Å", "Ni": "4 Al at 2.40 Å, 2 In at 2.57 Å and 3 Ti (1 at 2.59 and 2 at 2.96 Å)", "Ir": "6 Ti (2 at 2.60, 2 at 2.73 and 2 at 2.76 Å), 2 Al at 2.63 and 2.65 Å, 1 In at 2.78 Å and 2 Ir at 3.04 Å", "In": "2 Ni at 2.57 Å, 2 Ir at 2.78 Å, 6 Ti (4 at 2.96 and 2 at 2.98 Å) and 2 In at 3.04 Å", "Al": "2 Ni at 2.40 Å, 2 Ir at 2.63 and 2.65 Å, 6 Ti (2 at 2.86, 2 at 2.91 and 2 at 2.93 Å) and 2 Al at 3.04 Å"}, "shortest_distances_of_other_pairs_Å": {"Ni–Ni": 3.04, "In–Al": 3.31}, "lowest_mixture_of_other_formulas": [{"formula": "Ti13Ir8Al9", "space_group": "R3m", "share_of_atoms": 0.385, "formation_energy_eV_per_atom": -0.921, "structure_is_by_analogy": true}, {"formula": "Ni2TiAl", "space_group": "Fm-3m", "share_of_atoms": 0.222, "formation_energy_eV_per_atom": -0.636, "structure_is_from": "the Materials Project"}, {"formula": "Ir2TiAl", "space_group": "I4/mmm", "share_of_atoms": 0.205, "formation_energy_eV_per_atom": -1.078, "structure_is_from": "OQMD"}, {"formula": "Ti2In5", "space_group": "P4/mbm", "share_of_atoms": 0.12, "formation_energy_eV_per_atom": -0.251, "structure_is_from": "the Materials Project"}, {"formula": "Ti3Ir2In3", "space_group": "P-62m", "share_of_atoms": 0.068, "formation_energy_eV_per_atom": -0.617, "structure_is_by_analogy": true}], "energy_above_that_mixture_meV_per_atom": 30}, "structure": {"cell": {"a": 3.043, "b": 12.51, "c": 7.231}, "sites": [["Ti", "2a", 0, 0, 0], ["Ti", "4d", 0, 0.1997, 0.4217], ["Ni", "2a", 0, 0, 0.6414], ["Ir", "4e", 0.5, 0.1703, 0.1077], ["In", "2b", 0.5, 0, 0.3549], ["Al", "4e", 0.5, 0.1343, 0.7487]], "relaxed_in": "r²SCAN", "before_relaxation": {"source": "a calculated one from the Open Quantum Materials Database", "space_group": "Amm2", "cell": {"a": 3.039, "b": 12.577, "c": 7.281}, "sites": [["Ti", "2a", 0, 0, 0], ["Ti", "4d", 0, 0.1992, 0.4247], ["Ni", "2a", 0, 0, 0.6434], ["Ir", "4e", 0.5, 0.1708, 0.1093], ["In", "2b", 0.5, 0, 0.3539], ["Al", "4e", 0.5, 0.1355, 0.7515]]}}, "notes_on_the_results": {"notes": ["The formation energy is relative to ω-Ti (lower in r²SCAN than its usual form), ferromagnetic fcc Ni, fcc Ir, tetragonal In and fcc Al.", "No lower state came from starting with parallel or opposed spins."]}, "run_times": {"relaxation_and_ground_state": ["The learned potential PET-OMat, first guess at the structure, which DFT may not use (9 atoms): 7 s on 4 vCPUs (AMD EPYC).", "r²SCAN single point, 9 runs (9 atoms): from 10 s (240 k-points, light settings) to 30 s (240 k-points, spin-polarised, light settings) on 4 vCPUs, summing to 2.8 min.", "r²SCAN single point, 5 runs (18 atoms, spin-polarised, light settings): from 18 s (128 k-points) to 31 s (192 k-points) on 16 vCPUs (AMD EPYC), summing to 1.8 min.", "r²SCAN relaxation (9 atoms, 252 k-points, 5 steps): 11 s on 16 vCPUs (AMD EPYC).", "r²SCAN single point with band energies (9 atoms, 320 k-points, bands at 258 k-points): 12 s on 16 vCPUs (AMD EPYC).", "r²SCAN single point with density of states (9 atoms, 150 k-points, 1,200-point k-mesh for the density of states): 12 s on 16 vCPUs (AMD EPYC).", "r²SCAN+SOC single point with density of states (9 atoms, 150 k-points, 1,200-point k-mesh for the density of states): 37 s on 16 vCPUs (AMD EPYC).", "Together these used 60 vCPU-minutes."]}}